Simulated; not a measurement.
{"formula": "BaNiRuAs2", "space_group": "I-4m2", "property": "relaxed structure and formation energy", "method": {"name": "r²SCAN", "program": "dft", "known_error": "On magnetic metals in our tests, it missed measured formation enthalpies by 0.08 eV per atom and volumes by 2% on average. Its competing phases and elements may have used any of our builds. Put on one zero, their energies agreed within 0.13 meV per atom in nine of ten, but about one magnetic run in fifty ended in another state."}, "notes": ["A learned potential took the relaxation's first steps, and DFT finished it. No distortion of lower symmetry was looked for, except any that an order of spins or orbitals brings, so the crystal may be unstable against one.", "The hull is built from a list of measured and predicted phases of these elements, in the same method. Most of those were relaxed by a learned potential and then loosely by DFT, which in a few left the potential's cell as it was.", "In our tests the cohesive energies of 22 transition metals missed by 0.4 eV per atom on average, and a compound carries its elements' errors in proportion.", "The states at the Fermi level are averaged over about 0.1 eV.", "Our list of phases has no other structure of this formula, so none was compared."], "caution": "Some of these results are doubtful; see the notes after them.", "values": {"formation_energy_eV_per_atom": -0.742, "energy_above_hull_meV_per_atom": 38, "cohesive_energy_eV_per_atom": 4.49, "band_gap_eV": 0.0, "states_at_fermi_level_per_eV_per_atom": 0.71, "unenhanced_sommerfeld_coefficient_mJ_per_K2_per_mol_of_atoms": 1.67, "density_g_per_cm3": 7.17, "volume_Å3_per_atom": 20.7, "magnetic_order": "ferromagnetic", "kind_of_order_is_decided_in_this_method": false, "net_moment_μB_per_formula_unit": 0.46, "dimensions_of_bonding": 3, "is_polar": false, "nearest_neighbours_Å": {"Ni–As": 2.39, "Ru–As": 2.39, "Ba–As": 3.42}, "neighbours": {"Ba": "8 As at 3.42 Å [BaAs₈ cube]", "Ni": "4 As at 2.39 Å and 4 Ru at 2.82 Å [NiAs₄ tetrahedron]", "Ru": "4 As at 2.39 Å and 4 Ni at 2.82 Å [RuAs₄ tetrahedron]", "As": "2 Ni at 2.39 Å, 2 Ru at 2.39 Å and 4 Ba at 3.42 Å"}, "shortest_distances_of_other_pairs_Å": {"Ba–Ni": 3.81, "Ba–Ru": 3.81, "Ba–Ba": 3.99, "Ni–Ni": 3.99, "Ru–Ru": 3.99}, "lowest_mixture_of_other_formulas": [{"formula": "BaNi2As2", "space_group": "I4/mmm", "share_of_atoms": 0.5, "formation_energy_eV_per_atom": -0.748, "structure_is_from": "the Materials Project"}, {"formula": "BaRu2As2", "space_group": "I4/mmm", "share_of_atoms": 0.5, "formation_energy_eV_per_atom": -0.813, "structure_is_from": "the Materials Project"}], "energy_above_that_mixture_meV_per_atom": 38}, "structure": {"cell": {"a": 3.992, "c": 12.989}, "sites": [["Ba", "2a", 0, 0, 0], ["Ni", "2c", 0, 0.5, 0.25], ["Ru", "2d", 0, 0.5, 0.75], ["As", "4e", 0, 0, 0.3516]], "relaxed_in": "r²SCAN", "before_relaxation": {"source": "a calculated one, made by putting other elements into a structure from the Materials Project or the Crystallography Open Database and relaxing it with the learned potential PET-OMat", "space_group": "I-4m2", "cell": {"a": 3.99, "c": 13.176}, "sites": [["Ba", "2a", 0, 0, 0], ["Ni", "2c", 0, 0.5, 0.25], ["Ru", "2d", 0, 0.5, 0.75], ["As", "4e", 0, 0, 0.3533]]}}, "notes_on_the_results": {"notes": ["Through its 8 As, Ba shares faces with 4 Ba, edges with 4 Ba, 4 Ni and 4 Ru, and corners with 8 Ni and 8 Ru. Through its 4 As, Ni shares edges with 4 Ba and 4 Ru, and corners with 8 Ba and 4 Ni (Ni–As–Ni 113°). Through its 4 As, Ru shares edges with 4 Ba and 4 Ni, and corners with 8 Ba and 4 Ru (Ru–As–Ru 113°).", "The formation energy is relative to bcc Ba, ferromagnetic fcc Ni, hcp Ru and black As (not its usual form).", "The magnetic order is undecided, since the lowest states are too close to rank with confidence. DFT often gives a metal weak moments that the real one lacks, so this one's may not be real."]}, "run_times": {"relaxation_and_ground_state": ["r²SCAN single point, 12 runs: from 11 s (5 atoms, 400 k-points, light settings) to 27 s (5 atoms, 864 k-points, spin-polarised) on 4 vCPUs (AMD EPYC), summing to 3.6 min.", "r²SCAN single point, 3 runs (spin-polarised): from 15 s (10 atoms, 288 k-points, light settings) to 38 s (20 atoms, 128 k-points, light settings) on 16 vCPUs (AMD EPYC), summing to 69 s.", "r²SCAN relaxation (5 atoms, 400 k-points, spin-polarised, 7 steps): 42 s on 4 vCPUs (AMD EPYC).", "r²SCAN relaxation, 2 runs (spin-polarised, 4 steps): 15 s (5 atoms, 864 k-points) and 18 s (10 atoms, 432 k-points) on 16 vCPUs (AMD EPYC).", "r²SCAN single point with band energies (5 atoms, 864 k-points, bands at 184 k-points, spin-polarised): 18 s on 16 vCPUs (AMD EPYC).", "Together these used 49 vCPU-minutes."]}}